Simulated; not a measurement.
{"formula": "Sr3Ni", "space_group": "Cmcm", "property": "plasma frequency and Fermi velocity", "method": {"name": "r²SCAN+rVV10", "program": "The DFT code and BoltzTraP2 26.3.1", "known_error": "In our tests on 28 metals, its plasma frequencies missed the measured ones by 13% in the median and were mostly too high, most of all in the magnets Fe and FeSn, at 1.7 and 2.6 times the measured."}, "notes": ["BoltzTraP2 interpolated the bands from 5984 irreducible k-points. The sums over the Fermi surface are at 300 K, without spin–orbit coupling. The plasma frequency is Drude's, unscreened. All electrons are taken to have one mean free path λ, which isn't calculated. Correlations that make electrons heavier are left out."], "structure": {"cell": {"a": 4.182, "b": 13.939, "c": 10.335}, "sites": [["Sr", "4c", 0, 0.0913, 0.25], ["Sr", "8f", 0, 0.3519, 0.0733], ["Ni", "4c", 0, 0.7444, 0.25]], "relaxed_in": "r²SCAN+rVV10", "starting_structure": "a calculated one from the Alexandria database"}, "values": {"plasma_frequency_eV": 1.97, "rms_fermi_velocity_1e5_m_per_s": 3.33, "resistivity_times_mean_free_path_1e-16_ohm_m2": 45.1, "lowest_plasma_frequency_eV": 1.54, "highest_plasma_frequency_eV": 2.28, "resistivity_times_mean_free_path_along_best_axis_1e-16_ohm_m2": 35.4, "resistivity_times_mean_free_path_along_worst_axis_1e-16_ohm_m2": 66.6}, "ground_state": {"method": "r²SCAN+rVV10", "program": "dft", "energy_above_hull_meV_per_atom": 108, "magnetic_order": "none"}, "notes_on_the_results": {"notes": ["The plasma frequency is 2.28 eV along b, 2.04 along a and 1.54 along c, with a root mean square of 1.97. On their own k-mesh, these sums have 0.51 states per eV and atom at the Fermi level.", "The resistivity times λ is 35.4 × 10⁻¹⁶ Ω m² along b, 43.0 along a and 66.6 along c, with a harmonic mean of 45.1."]}, "run_times": {"this_property": ["r²SCAN+rVV10 single point with band energies, 15 runs (8 atoms, 160 k-points): from 9 s (bands at 66 k-points) to 44 s (bands at 1,496 k-points) on 16 vCPUs (AMD EPYC), summing to 5.8 min.", "BoltzTraP2, band interpolation and Boltzmann transport, 5 runs (8 atoms, 6 bands): from 3 s (66 irreducible k-points) to 33 s (2,208 irreducible k-points) on 4 vCPUs (AMD EPYC), summing to 48 s.", "BoltzTraP2, band interpolation and Boltzmann transport (8 atoms, 6 bands, 5,984 irreducible k-points): 2.0 min on 32 vCPUs (AMD EPYC).", "Together these used 2.7 vCPU-hours."]}}